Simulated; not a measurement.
{"formula": "Lu2O2(O2)", "space_group": "C2/m", "property": "point defect", "of": {"defect": "interstitial H"}, "method": {"name": "HSE06 supercell at one k-point, with the atoms held where r²SCAN left them after a search in PBEsol, and corrected for its size", "program": "VASP 6.6.1, with our DFT code for the band gap and the permittivities, and pydefect 0.10.1 for the correction"}, "notes": ["Charges from +1 to −1 were calculated, in a supercell of 72 atoms whose images lie 9.5 Å apart. There, at one mean-value k-point, away from Γ, VASP relaxed 13 defect structures with PBEsol, and then, with r²SCAN, the best at each charge that the defect held. A relaxation stops, often at its first step in the second functional, once it is predicted to gain under 4 meV more in the first or 8 meV in the second, and that gain is counted. One that runs out of steps may have up to 50 meV left. The size correction (after Kumagai and Oba) uses a static permittivity of 10.1 to 11.4 by axis.", "Only its likeliest places were calculated, so a lower one may have been missed. Only the nearest neighbours are listed, so longer bonds may be left out.", "The remaining notes are on the crystal's structure and ground state.", "The gap in r²SCAN is typically 20 to 30% too narrow, by our tests."], "caution": "Some of these results are doubtful; see the notes after them.", "structure": {"cell": {"a": 6.762, "b": 3.577, "c": 6.035, "beta": 95.77}, "sites": [["Lu", "4i", 0.1795, 0, 0.2278], ["O", "4i", 0.1454, 0, 0.8535], ["O", "4i", 0.4042, 0, 0.5478]], "relaxed_in": "r²SCAN", "starting_structure": "a calculated one from the Alexandria database"}, "values": {"host_band_gap_eV": 5.93, "stable_charges": [1, -1], "transition_levels": [{"charges": "+1/-1", "above_valence_band_eV": 2.38, "below_conduction_band_eV": 3.55}]}, "ground_state": {"method": "r²SCAN", "program": "our DFT code", "energy_above_hull_meV_per_atom": 25, "magnetic_order": "none"}, "notes_on_the_results": {"notes": ["VASP then ran HSE06 on four of the defect's structures and on the perfect cell, with the atoms held. Those are the states that were stable in r²SCAN or might become so, and the hybrid hasn't tested any other charge. The valence-band top is the perfect cell's highest level, moved by r²SCAN's step from its k-point to the true top, and the gap of 5.9 eV is HSE06's by our DFT code.", "As the Fermi level rises through the gap, the defect's charge goes from +1 to −1. (+1/−1) lies 2.38 eV above the valence-band top and 3.55 eV below the conduction-band bottom. It takes more than one electron at once (negative U), and there the charge 0 lies 0.28 eV higher.", "Counting from the valence-band top, the study from r²SCAN's energies, in the same gap, has (+1/−1) at 2.28 eV.", "At a charge of +1, it has 1 O at 0.97 Å. At a charge of −1, it has 1 O at 0.99 Å.", "At a charge of −1, HSE06 leaves a force of 0.9 eV/Å, net of any in the perfect cell, on an atom, so that state might gain up to some tenths of an eV by relaxing.", "In r²SCAN the lowest state at a charge of −1 came from the proton's own structure, and lies 1.71 eV below the best from the other starting structures. From +1 to that state the H stays bonded to O, and one O–O bond lengthens from 1.48 to 2.30 Å.", "HSE06 often makes so wide a gap too narrow, by a few tenths of an eV or, in the widest, by over 2 eV, so levels may lie further from one edge or both than is given, and one just inside the true gap may be missed."], "on_the_method": {"known_error": "This sort of defect wasn't checked systematically, but donors' levels deeper than 0.1 eV were 0.3 eV from measured ones on average, and anion vacancies' 0.5 eV."}}, "run_times": {"this_property": ["Our DFT code, r²SCAN single point (6 atoms, 128 k-points): 6 s on 4 vCPUs (AMD EPYC).", "Our DFT code, HSE06 single point with band energies (6 atoms, 81 k-points, bands at 8 k-points): 38 s on 16 vCPUs (Intel Xeon).", "Our DFT code, r²SCAN single point with band energies (6 atoms, 256 k-points, bands at 4 k-points): 7 s on 4 vCPUs (Intel Xeon Platinum 8488C).", "Our DFT code, r²SCAN DFPT Γ-point phonons, permittivity and Born charges with their ground state (6 atoms, 128 k-points, further k-points of its own for the field's response): 11 s on 16 vCPUs (AMD EPYC).", "pydefect, finite-size charge corrections, 17 runs: 2 to 3 s each on 4 vCPUs, summing to 42 s.", "Its runs, timed or not, include those on the perfect crystal, and the semilocal search for the defect's structures."]}}